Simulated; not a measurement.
{"formula": "In3CrCl6", "space_group": "R-3c", "property": "orbital make-up of the electronic states", "method": {"name": "r²SCAN+U+rVV10 (U = 1 eV on Cr), with Löwdin's projections of the states", "program": "our DFT code", "known_error": "In our tests on eleven compounds of Cr to Ni, VASP's U, which acts on other orbitals than our DFT code's, gave the d states 1 to 9 points more of the valence edge, in one made the lowest empty state another band's, and moved the d states' centre up by up to 0.4 eV and the anion's p down by up to 0.6 in the five where those were compared, while another choice of orbitals often changes a share by 10 to 60% of itself."}, "notes": ["Our DFT code projects the states on free atoms' orbitals, made orthogonal by Löwdin's method, and our own script averages over energy, so counts and shares are approximate.", "A shell's centre is the mean energy of the middle 80% of its filled states, over all its element's atoms, and its marks are the means around their 10% and 90% points. Its count includes its share of the bonds, so a formally empty shell has one too.", "Energies are from the valence-band top, and states are counted down to −17 eV. A shell may have gaps between its marks, so its centre is a mean and needn't be a level. Weight in a distant band can pull a mark far out, and the centre too.", "The U lowers the filled states of the shell that it acts on and raises the empty ones, so these figures depend on its size.", "The shares of the highest filled and the lowest empty state are means over any states that are degenerate with them. Those within 0.3 eV can differ, since a flatter band nearby can outweigh that state.", "The rest of the states lies in shells that aren't named, such as most elements' outer s, or in no orbital, as between the atoms. Most metals' empty p shells aren't projected on, so their neighbours' counts and shares take in part of that weight.", "These states are calculated without spin–orbit coupling, which would split In 5p.", "The remaining notes are on the crystal's structure and ground state.", "In our tests on five chlorides and bromides, the gap in r²SCAN with a U was up to 1.5 eV too narrow.", "r²SCAN+U+rVV10 can choose the wrong magnetic order, or give one to a crystal that really has none."], "caution": "The crystal's structure or ground state is in some doubt; see the notes after the results.", "values": {"filled_shells": {"In 5s": {"electrons_per_atom": 1.9, "centre_eV": -2.09, "lower_mark_eV": -5.0, "upper_mark_eV": -0.2}, "In 5p": {"electrons_per_atom": 0.8, "centre_eV": null, "lower_mark_eV": null, "upper_mark_eV": -1.9}, "Cr 3d": {"electrons_per_atom": 4.5, "centre_eV": -3.12, "lower_mark_eV": -5.8, "upper_mark_eV": -1.4}, "Cl 3p": {"electrons_per_atom": 5.4, "centre_eV": -3.07, "lower_mark_eV": -4.8, "upper_mark_eV": -1.5}}, "shares_within_0.3_eV_of_the_valence_band_top_percent": {"In 5s": 49, "Cl 3p": 44, "Cr 3d": 3, "In 5p": 2, "the rest": 2}, "shares_within_0.3_eV_of_the_conduction_band_bottom_percent": {"Cr 3d": 57, "Cl 3p": 29, "In 5p": 6, "In 5s": 3, "the rest": 6}, "shares_of_the_highest_filled_state_percent": {"Cl 3p": 49, "In 5s": 48, "In 5p": 1, "the rest": 1}, "shares_of_the_lowest_empty_state_percent": {"Cr 3d": 59, "Cl 3p": 23, "In 5p": 8, "In 5s": 2, "the rest": 8}, "other_spins_edge_below_the_valence_band_top_eV": 0.0, "other_spins_edge_above_the_conduction_band_bottom_eV": 1.17, "top_and_bottom_have_opposite_spins": false}, "structure": {"cell": {"a": 11.913, "c": 13.546}, "sites": [["In", "18e", 0.3761, 0, 0.25], ["Cr", "6b", 0, 0, 0], ["Cl", "36f", 0.0197, 0.17, 0.3972]], "relaxed_in": "r²SCAN+U+rVV10 (U = 1 eV on Cr)", "starting_structure": "a calculated one from the Alexandria database"}, "ground_state": {"method": "r²SCAN+U+rVV10", "program": "our DFT code", "energy_above_hull_meV_per_atom": 52, "magnetic_order": "ferromagnetic", "kind_of_order_is_decided_in_this_method": false}, "notes_on_the_results": {"notes": ["Part of In 5p lies far down, among the s bands, which pull its lower mark down to −15.4 eV, and can pull its centre too, which comes out at −5.71 eV, so neither is given as a value.", "The remaining notes are on the crystal's structure and ground state.", "The magnetic order is undecided, since the lowest states are too close to rank with confidence.", "The gap depends on the order: in r²SCAN+U+rVV10 and on the same k-points, another state, with opposed spins and no net moment, has a gap that is 0.09 eV wider."]}, "run_times": {"this_property": ["Our DFT code, r²SCAN+U+rVV10 single point with density of states (20 atoms, 3×3×3 k-mesh, 7×7×7 k-mesh for the density of states, spin-polarised): 50 s on 16 vCPUs (AMD EPYC)."]}}